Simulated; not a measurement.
{"formula": "Ti4Au2Zn5", "space_group": "P2/m", "property": "electric field gradients and quadrupole couplings", "method": {"name": "r²SCAN", "program": "dft", "known_error": "These runs use the DFT code's usual PAW data, as the ground state did."}, "notes": ["The gradients are for atoms at rest. Vzz is the tensor's principal value of largest size. A coupling is the size of eQVzz/h, for the isotope's tabulated quadrupole moment Q (Stone, IAEA, INDC(NDS)-0833, 2021). A site's number counts its element's sites in the structure's order.", "Spin–orbit coupling is left out, which can move the gradients at and beside Au. In our tests it moved some heavy elements' by next to nothing, and Bi's in Bi₂Se₃ by over half.", "The gradients are those of the magnetic state, whose order, uneven filling of the orbitals or slight distortion can give a site a gradient or an asymmetry that the structure's symmetry forbids. Where it makes a site's atoms differ, the largest is given. An NQR line leaves out the hyperfine field of that order, which would split it.", "The remaining notes are on the crystal's structure and ground state.", "r²SCAN can give a metal moments that are too large, or that the real one lacks, and can choose the wrong order."], "caution": "Some of these results are doubtful; see the notes after them.", "values": {"sites": {"Ti1": {"Vzz_1e21_V_per_m2": 1.85, "asymmetry": 0.23, "isotope": "49Ti", "quadrupole_coupling_size_MHz": 11.0, "highest_NQR_line_MHz": 2.35}, "Ti2": {"Vzz_1e21_V_per_m2": 1.81, "asymmetry": 0.47, "isotope": "49Ti", "quadrupole_coupling_size_MHz": 10.8, "highest_NQR_line_MHz": 2.27}, "Au": {"Vzz_1e21_V_per_m2": 17.1, "asymmetry": 0.67, "Vzz_axis": "along b (towards a neighbouring Au)", "isotope": "197Au", "quadrupole_coupling_size_MHz": 226, "highest_NQR_line_MHz": 121}, "Zn1": {"Vzz_1e21_V_per_m2": -8.16, "asymmetry": 0.74, "isotope": "67Zn", "quadrupole_coupling_size_MHz": 24.1, "highest_NQR_line_MHz": 6.65}, "Zn2": {"Vzz_1e21_V_per_m2": 5.81, "asymmetry": 0.92, "isotope": "67Zn", "quadrupole_coupling_size_MHz": 17.1, "highest_NQR_line_MHz": 4.59}, "Zn3": {"Vzz_1e21_V_per_m2": 5.32, "asymmetry": 0.94, "isotope": "67Zn", "quadrupole_coupling_size_MHz": 15.7, "highest_NQR_line_MHz": 4.19}}}, "structure": {"cell": {"a": 6.776, "b": 2.842, "c": 9.174, "beta": 93.96}, "sites": [["Ti", "2m", 0.2033, 0, 0.548], ["Ti", "2m", 0.3536, 0, 0.0986], ["Au", "2n", 0.4415, 0.5, 0.3542], ["Zn", "1b", 0, 0.5, 0], ["Zn", "2n", 0.0623, 0.5, 0.2848], ["Zn", "2n", 0.2879, 0.5, 0.8347]], "relaxed_in": "r²SCAN", "starting_structure": "a calculated one from the Alexandria database"}, "ground_state": {"method": "r²SCAN", "program": "dft", "energy_above_hull_meV_per_atom": 99, "magnetic_order": "ferrimagnetic", "kind_of_order_is_decided_in_this_method": false}, "notes_on_the_results": {"notes": ["By Löwdin's projections in the DFT code, Au's d orbitals hold 9.61 electrons, and dxy + dx²−y² − (dxz + dyz)/2 − dz² is −0.04, with z along the axis of Vzz. These counts move charge from anions to cations, so they compare only between sites with like neighbours, and to about 0.03 electron. A positive imbalance makes Vzz more positive, but uneven p orbitals, which aren't counted, often outweigh it.", "The gradient at Au is less sure than the known error says. Those of linear gold(I) were 11 to 38% too small, and those of square-planar gold(III) up to 1.9 mm/s off, most of all where the measured one is near zero.", "At Ti1, Ti2, Zn1, Zn2 and Zn3, a coarser mesh of k-points may change the gradient by up to a quarter, or by 0.04 × 10²¹ V/m² where it is small.", "Where the asymmetry is near 1, Vzz's sign and axis say little.", "The remaining notes are on the crystal's structure and ground state.", "Its opposed Ti moments are equal, as in an antiferromagnet, and it counts as ferrimagnetic only because no symmetry relates their sites."]}, "run_times": {"this_property": ["r²SCAN single point with electric field gradients (11 atoms, 1,050 k-points, spin-polarised): 98 s on 16 vCPUs (Intel Xeon).", "r²SCAN single point with electric field gradients on a coarser k-mesh as a check (11 atoms, 480 k-points, spin-polarised): 49 s on 16 vCPUs (Intel Xeon).", "r²SCAN single point (11 atoms, 540 k-points, spin-polarised): 39 s on 16 vCPUs (AMD EPYC).", "Together these used 50 vCPU-minutes."]}}